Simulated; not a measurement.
{"formula": "V3Cr3Si2", "space_group": "Pmm2", "property": "magnetocrystalline anisotropy and orbital moments", "method": {"name": "r²SCAN with spin–orbit coupling, in the projected form, by second variation, summed by tetrahedra, without the spins' canting", "program": "dft", "known_error": "On 20 ferromagnetic metals in our tests, given their measured structures and orders, it had the measured easy direction for 16 and the anisotropy constant within a factor of two for 10, but another order can reverse its sign. r²SCAN has no unique form for spins that can tilt. On 60 random magnets with small cells, in the DFT code but with smearing, older PAW data and coarser k-meshes, the spin–orbit part in its multicollinear form, which we trust less, differed from the projected form's by a median of 21%, and had the other sign for 6."}, "notes": ["In the calculated order, spins are opposed in all of the Cr2–Cr2 pairs at 2.30 Å. An element's sites are numbered as they come in the structure. The real crystal's pattern can be another.", "The anisotropy is for 0 K, and includes the dipolar energy. We haven't tested the orbital moments against measurements.", "The remaining notes are on the crystal's structure and ground state.", "r²SCAN puts the magnetic metals Cr, Fe and Co too low in energy beside many of their compounds, so one that has been made can seem unstable, most of all where that element is among its competing phases."], "caution": "The crystal's structure or ground state is in some doubt; see the notes after the results.", "values": {"anisotropy_constant_MJ_per_m3": 0.015, "anisotropy_energy_meV_per_magnetic_atom": 0.0045, "easy_axis": "b", "hard_axis": "c", "direction_is_clear_of_the_k_point_error": true, "orbital_moments_μB": {"spins along b": {"Cr2": -0.002}, "spins along a": {"Cr2": -0.004}}}, "structure": {"cell": {"a": 4.565, "b": 4.591, "c": 4.58}, "sites": [["V", "1a", 0, 0, 0], ["V", "2f", 0.2502, 0.5, 0.2528], ["Cr", "1a", 0, 0, 0.5019], ["Cr", "2h", 0.5, 0.2493, 0.7526], ["Si", "1b", 0, 0.5, 0.7519], ["Si", "1c", 0.5, 0, 0.2539]], "relaxed_in": "r²SCAN", "starting_structure": "a calculated one from the Open Quantum Materials Database"}, "ground_state": {"method": "r²SCAN", "program": "dft", "energy_above_hull_meV_per_atom": 10, "magnetic_order": "antiferromagnetic"}, "notes_on_the_results": {"notes": ["Spin–orbit coupling is added to the collinear state by second variation. In r²SCAN the spin moments within atomic spheres are Cr2 ±1.01 μB.", "The easiest direction is b. Spins along a cost 0.0045 meV per magnetic atom more, and along c, the hardest, 0.0048. The barrier between the first two is K = 0.0151 MJ/m³, to within about 0.0025 from the k-points and how they are summed.", "In meV per magnetic atom, the energy along a less that along b is made of +0.0194 from spin–orbit coupling in second variation with smearing, −0.0015 from removing the smearing and −0.0134 from the dipolar fields between the atoms (without a sample's shape). Half the change in each element's spin–orbit energy is V −0.0007, Cr +0.0202, Si +0.0004. That splits what two elements cause together equally between them, and would add up to the first part if second order were exact.", "Orbital moments are means over a site's atoms, projected on orthogonalised (Löwdin) atomic orbitals, in second variation, and positive where parallel to the atom's spin.", "The dipolar part is summed over the spin density of the run without spin–orbit coupling. It leaves out each atom's field on itself, taking an atom to be all the points that lie nearest to it. With touching spheres as the atoms, it would be −0.0144 meV per magnetic atom, in place of −0.0134.", "In its projected form, r²SCAN sees the spin density only along the direction that is being tested, so a tilt of the spins away from that direction has no exchange field. Symmetry lets the spins cant when they lie along some of these directions. The projected form leaves out the energy of that canting, which can exceed the whole anisotropy, and reverse its sign.", "The finest k-mesh has 1,728 points. The directions' energies are summed on it by tetrahedra, which have no smearing but converge more slowly with the k-mesh. The density, the spin and orbital moments and the elements' shares have a Gaussian smearing of 0.1 eV. The PAW data and the cutoff, of 528 eV, are the defaults of the DFT code.", "The remaining notes are on the crystal's structure and ground state.", "Another structure of this formula, one from the Materials Project in space group R32, lies 5 meV per atom below the crystal.", "DFT often gives a metal weak moments that the real one lacks, so this one's may not be real."]}, "run_times": {"this_property": ["r²SCAN single point (16 atoms, 216 k-points, spin-polarised): 1.7 min on 8 vCPUs (Intel Xeon).", "NumPy and SciPy, dipolar sum over the spin density: 10 s on 8 vCPUs (Intel Xeon).", "r²SCAN single point with force-theorem magnetic anisotropy, continued from the converged state (16 atoms, 216 k-points, 1,728-point k-mesh for the non-self-consistent bands, spin-polarised): 12 min on 8 vCPUs (Intel Xeon).", "Together these used 1.8 vCPU-hours."]}}